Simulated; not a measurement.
{"material": "amorphous Al₀.₆Y₀.₄O₁.₅ on 4H-SiC", "family": "amorphous insulators on GaN and silicon carbide", "design": {"channel": "4H-SiC", "host": "Al", "guest": "Y", "share": 0.4, "nitrogen": 0}, "what": "one cell of amorphous Al₀.₆Y₀.₄O₁.₅", "formula": "Al26Y18O66", "method": "Quenched from the melt with the learned potential PET-MAD, which also gave the vibrations, and relaxed with its cell in r²SCAN (our DFT code). The gap with vibrations is from one snapshot, so its difference from the gap at rest is noisy. A gap is at Γ. It passes over one filled level for every 20 anions, and up to as many empty ones that are spread over fewer than ten atoms. The optical permittivity is from r²SCAN in VASP.", "check_against_measurements": {"summary": "Barriers for holes were compared with 18 photoemission values from three groups, mostly of simple oxides on GaN. A change of insulator within one group's values was 0.63 eV off, against 1.03 eV for predicting no change, but among the metal oxides alone it was hardly better than predicting no change. Barriers for electrons failed the same check (1.6 eV off, no better than no change), and oxynitrides, the interface's own dipole and the other properties are unchecked.", "properties": {"barrier for holes": {"bar": "missed, with an error in a change of 0.63 eV, where 0.5 was allowed and predicting no change gives 1.03", "least_change_taken_as_resolved": "0.65 eV"}}, "failed": {"barrier for electrons": "an error in a change of 1.63 eV, against a bar of 0.50 and 1.60 for predicting no change"}}, "known_limit": "Against 12 measured cases on GaN and SiC, ten of this method's conduction edges were within about 0.8 eV, as often high as low. MgO's was about 3 eV too low, and that of an oxide of Al and Ti 1.5 eV too high. So a change in the barrier for electrons between insulators was no better than predicting none.", "caveats": ["By our own rule, a cell is partly crystallised if its cations' strongest Bragg peak is over half a perfect crystal's. Glassy ones have 0.15 to 0.4 of it, and some lie between.", "The hybrid's gaps of these glasses can miss those of real films by about 2 eV either way. Silica's is 9.9 eV against a measured 8.9 (Afanas'ev and Stesmans, 2000), and MgO's barriers on GaN are 2.3 eV for holes and 0.1 for electrons, against a measured 1.2 and 2.8 (Supardan and colleagues, 2019)."], "quench_ps": 13.8, "partly_crystallised": false, "density_g_cm3": 3.849, "optical_permittivity_zz": 3.148, "gap_ev": {"r2scan": 4.544, "hse06": 5.571, "dielectric_dependent_pbe0": 6.959, "dielectric_dependent_pbe0_with_vibrations": 6.753}, "cations": {"Al": {"anions_around": 4.192, "median_bond_angstrom": 1.774}, "Y": {"anions_around": 6.667, "median_bond_angstrom": 2.31}}, "largest_force_left_ev_angstrom": 0.052, "structure_from_learned_potential": {"lattice_angstrom": [[11.322, 0.0, 0.0], [0.0, 11.322, 0.0], [0.0, 0.0, 11.322]], "sites_fractional": [["O", 0.9784, 0.0614, 0.0006], ["Y", 0.8639, 0.869, 0.2368], ["O", 0.294, 0.2288, 0.3282], ["O", 0.9004, 0.1911, 0.4131], ["O", 0.8849, 0.0606, 0.2286], ["Y", 0.1687, 0.1386, 0.9549], ["Y", 0.3563, 0.9032, 0.9483], ["Y", 0.9999, 0.6441, 0.7754], ["Al", 0.6238, 0.005, 0.4219], ["O", 0.5425, 0.9224, 0.0383], ["Al", 0.6235, 0.5303, 0.8973], ["O", 0.3384, 0.7243, 0.0085], ["O", 0.7465, 0.0136, 0.9055], ["O", 0.2917, 0.0649, 0.8214], ["O", 0.692, 0.9012, 0.3303], ["O", 0.9552, 0.4271, 0.3472], ["Al", 0.2532, 0.3337, 0.7859], ["O", 0.9872, 0.6449, 0.4269], ["Y", 0.8142, 0.3803, 0.7161], ["O", 0.2316, 0.9912, 0.3617], ["Al", 0.2437, 0.4903, 0.586], ["Al", 0.2675, 0.6774, 0.3193], ["Al", 0.2302, 0.918, 0.2227], ["O", 0.9099, 0.831, 0.0473], ["O", 0.3364, 0.807, 0.2595], ["O", 0.5738, 0.1785, 0.9793], ["O", 0.1574, 0.5898, 0.2458], ["Al", 0.6726, 0.2644, 0.8999], ["O", 0.4012, 0.2814, 0.825], ["O", 0.4715, 0.5478, 0.9274], ["Y", 0.5054, 0.8984, 0.6529], ["Al", 0.8778, 0.0925, 0.8809], ["O", 0.6309, 0.7776, 0.7431], ["O", 0.7417, 0.3438, 0.3193], ["O", 0.3384, 0.493, 0.1228], ["Y", 0.5424, 0.8481, 0.2188], ["O", 0.2042, 0.7649, 0.4347], ["Al", 0.6756, 0.6551, 0.6617], ["O", 0.645, 0.3967, 0.9684], ["O", 0.2462, 0.4411, 0.8951], ["Al", 0.3383, 0.8837, 0.4387], ["O", 0.4399, 0.7808, 0.5077], ["O", 0.3874, 0.5927, 0.3707], ["O", 0.1199, 0.6461, 0.9199], ["Y", 0.3143, 0.1394, 0.4989], ["Al", 0.925, 0.3697, 0.9705], ["Al", 0.2603, 0.157, 0.1967], ["Al", 0.5979, 0.0324, 0.9471], ["O", 0.1224, 0.1059, 0.5633], ["O", 0.6643, 0.5248, 0.7474], ["O", 0.6542, 0.1433, 0.3468], ["Y", 0.7914, 0.5848, 0.4352], ["O", 0.3183, 0.9595, 0.5782], ["Al", 0.7997, 0.1848, 0.2917], ["Al", 0.9027, 0.3332, 0.4694], ["O", 0.1611, 0.5742, 0.6842], ["O", 0.0483, 0.8096, 0.6338], ["O", 0.9655, 0.3027, 0.6113], ["Y", 0.754, 0.8107, 0.9397], ["O", 0.2837, 0.3451, 0.6324], ["O", 0.7714, 0.5596, 0.2377], ["O", 0.1315, 0.2372, 0.7885], ["O", 0.5357, 0.6497, 0.1628], ["Al", 0.4229, 0.6118, 0.0659], ["Al", 0.0419, 0.1835, 0.6717], ["O", 0.3924, 0.545, 0.6164], ["O", 0.5006, 0.3422, 0.4468], ["O", 0.6715, 0.9675, 0.5665], ["O", 0.7087, 0.6252, 0.9798], ["O", 0.2908, 0.2403, 0.0703], ["Y", 0.0417, 0.0597, 0.3793], ["O", 0.4695, 0.98, 0.3936], ["Al", 0.0723, 0.5309, 0.3646], ["Y", 0.1859, 0.9282, 0.7132], ["O", 0.5076, 0.3306, 0.209], ["O", 0.6122, 0.6118, 0.5228], ["Y", 0.2972, 0.6278, 0.8252], ["O", 0.7968, 0.4278, 0.5341], ["O", 0.8843, 0.8012, 0.8056], ["O", 0.1512, 0.9268, 0.9268], ["Y", 0.4994, 0.3543, 0.6392], ["Y", 0.3594, 0.4104, 0.307], ["O", 0.947, 0.0741, 0.7421], ["O", 0.0424, 0.2796, 0.0178], ["Al", 0.6885, 0.6359, 0.1335], ["O", 0.104, 0.1432, 0.2049], ["Al", 0.8504, 0.4191, 0.2166], ["O", 0.2962, 0.0167, 0.123], ["O", 0.1891, 0.4705, 0.4442], ["O", 0.8324, 0.2478, 0.9005], ["O", 0.0857, 0.8894, 0.181], ["O", 0.9267, 0.4663, 0.8455], ["Al", 0.5942, 0.2926, 0.3312], ["Al", 0.055, 0.7747, 0.4819], ["Y", 0.1395, 0.5099, 0.0501], ["Al", 0.0396, 0.9049, 0.0301], ["O", 0.4546, 0.1591, 0.6292], ["Al", 0.4598, 0.6305, 0.5028], ["O", 0.3333, 0.8146, 0.7738], ["Y", 0.4428, 0.3453, 0.0207], ["O", 0.6515, 0.2785, 0.7469], ["O", 0.8171, 0.6879, 0.6031], ["O", 0.7156, 0.7864, 0.144], ["Y", 0.846, 0.8811, 0.6384], ["Al", 0.9728, 0.1677, 0.1246], ["O", 0.8552, 0.2653, 0.16], ["O", 0.9589, 0.8884, 0.4267], ["Al", 0.4234, 0.1334, 0.7779], ["O", 0.9383, 0.4699, 0.0918], ["O", 0.509, 0.0096, 0.8219]]}, "structure_after_r2scan": {"lattice_angstrom": [[11.05, -0.039, -0.063], [-0.039, 11.753, 0.205], [-0.063, 0.205, 11.158]], "sites_fractional": [["O", 0.97, 0.0538, 0.0047], ["Y", 0.8554, 0.8757, 0.2484], ["O", 0.3019, 0.2292, 0.3275], ["O", 0.9104, 0.1907, 0.4166], ["O", 0.8805, 0.0633, 0.2357], ["Y", 0.1686, 0.1277, 0.9609], ["Y", 0.3493, 0.8885, 0.954], ["Y", 0.9883, 0.6442, 0.7599], ["Al", 0.6149, 0.0148, 0.4166], ["O", 0.5593, 0.906, 0.041], ["Al", 0.6437, 0.5326, 0.9057], ["O", 0.3298, 0.7048, 0.0015], ["O", 0.7457, 0.0104, 0.8947], ["O", 0.2838, 0.0551, 0.8259], ["O", 0.6746, 0.9329, 0.3056], ["O", 0.9716, 0.4212, 0.3389], ["Al", 0.2457, 0.3376, 0.7952], ["O", 0.9894, 0.6468, 0.4166], ["Y", 0.8178, 0.3873, 0.7104], ["O", 0.2281, 0.9858, 0.3614], ["Al", 0.239, 0.4976, 0.5842], ["Al", 0.2691, 0.6856, 0.3087], ["Al", 0.2218, 0.9238, 0.2193], ["O", 0.8779, 0.8376, 0.0572], ["O", 0.3321, 0.813, 0.2399], ["O", 0.5821, 0.1739, 0.9804], ["O", 0.1565, 0.6023, 0.2372], ["Al", 0.6766, 0.2669, 0.8999], ["O", 0.3922, 0.2732, 0.8337], ["O", 0.4849, 0.5442, 0.9232], ["Y", 0.5006, 0.9037, 0.6539], ["Al", 0.8775, 0.092, 0.8759], ["O", 0.6266, 0.7772, 0.7379], ["O", 0.7591, 0.3321, 0.3451], ["O", 0.3428, 0.4877, 0.1217], ["Y", 0.5421, 0.8261, 0.2286], ["O", 0.2069, 0.7665, 0.4274], ["Al", 0.6808, 0.6622, 0.6575], ["O", 0.661, 0.3956, 0.9683], ["O", 0.2443, 0.4506, 0.8914], ["Al", 0.3286, 0.8833, 0.4472], ["O", 0.4443, 0.7857, 0.4999], ["O", 0.3934, 0.6034, 0.3608], ["O", 0.1139, 0.6555, 0.9009], ["Y", 0.3206, 0.1251, 0.4936], ["Al", 0.9398, 0.3605, 0.963], ["Al", 0.2634, 0.1592, 0.1976], ["Al", 0.6004, 0.0303, 0.9532], ["O", 0.1259, 0.1066, 0.5647], ["O", 0.6963, 0.5444, 0.7576], ["O", 0.6476, 0.152, 0.3529], ["Y", 0.7871, 0.5999, 0.4185], ["O", 0.3074, 0.9501, 0.586], ["Al", 0.8003, 0.1826, 0.2994], ["Al", 0.893, 0.3355, 0.4598], ["O", 0.1501, 0.5822, 0.6695], ["O", 0.0513, 0.8064, 0.6298], ["O", 0.9547, 0.2939, 0.6092], ["Y", 0.7401, 0.8124, 0.9182], ["O", 0.278, 0.362, 0.6425], ["O", 0.7676, 0.5193, 0.2291], ["O", 0.1299, 0.2356, 0.7912], ["O", 0.5399, 0.6518, 0.1504], ["Al", 0.4274, 0.6023, 0.0569], ["Al", 0.043, 0.1834, 0.6695], ["O", 0.388, 0.5567, 0.6165], ["O", 0.5049, 0.3519, 0.4511], ["O", 0.6732, 0.9671, 0.5584], ["O", 0.7187, 0.6348, 0.9923], ["O", 0.2946, 0.2386, 0.0677], ["Y", 0.0398, 0.0603, 0.384], ["O", 0.4569, 0.9931, 0.4168], ["Al", 0.074, 0.5346, 0.3574], ["Y", 0.1698, 0.9297, 0.7224], ["O", 0.5178, 0.3402, 0.2129], ["O", 0.6121, 0.6149, 0.523], ["Y", 0.2955, 0.6318, 0.8092], ["O", 0.8176, 0.4511, 0.53], ["O", 0.8836, 0.8044, 0.8006], ["O", 0.1413, 0.9162, 0.9348], ["Y", 0.4855, 0.3523, 0.6436], ["Y", 0.3628, 0.4142, 0.3109], ["O", 0.9583, 0.0669, 0.7433], ["O", 0.0396, 0.2579, 0.0165], ["Al", 0.697, 0.6254, 0.1486], ["O", 0.1047, 0.1367, 0.2079], ["Al", 0.8666, 0.4064, 0.2115], ["O", 0.2919, 0.022, 0.1198], ["O", 0.1977, 0.4776, 0.4366], ["O", 0.8366, 0.2422, 0.8907], ["O", 0.0732, 0.8888, 0.1827], ["O", 0.9404, 0.4587, 0.8396], ["Al", 0.6016, 0.2996, 0.3406], ["Al", 0.0547, 0.7709, 0.478], ["Y", 0.1442, 0.5332, 0.0429], ["Al", 0.0184, 0.9027, 0.0319], ["O", 0.4457, 0.1627, 0.6359], ["Al", 0.4582, 0.6384, 0.5], ["O", 0.332, 0.8166, 0.7783], ["Y", 0.4469, 0.345, 0.0245], ["O", 0.6451, 0.2962, 0.7468], ["O", 0.8188, 0.7034, 0.5899], ["O", 0.728, 0.7301, 0.255], ["Y", 0.8484, 0.8848, 0.6257], ["Al", 0.9672, 0.1607, 0.1261], ["O", 0.8517, 0.2613, 0.1626], ["O", 0.9552, 0.8874, 0.4299], ["Al", 0.4142, 0.1309, 0.7863], ["O", 0.9577, 0.4554, 0.0846], ["O", 0.5038, 0.009, 0.8289]]}, "run_times": ["r²SCAN and HSE06 on the channel's crystal in our DFT code (8 atoms): 8 s on 16 vCPUs (Intel Xeon).", "melt, quench and vibrations of the glass with PET-MAD, 6 runs (110 atoms): 780 to 2,327 s each on 4 vCPUs (AMD EPYC, Intel Xeon).", "r²SCAN relaxation of the glass in our DFT code, 6 runs (110 atoms): 88 to 298 s each on 16 vCPUs (AMD EPYC, Intel Xeon).", "levels of the glass in our DFT code, once with HSE06 and twice with dielectric-dependent PBE0, 6 runs (110 atoms): 151 to 569 s each on 16 vCPUs (AMD EPYC).", "melt and quench of the insulator on the channel with PET-MAD, 10 runs (285 atoms): 1,357 to 2,063 s each on 16 vCPUs (AMD EPYC, Intel Xeon).", "r²SCAN relaxation of the stack in our DFT code, 10 runs (381 atoms): 159 to 447 s each on 16 vCPUs (AMD EPYC, Intel Xeon)."]}